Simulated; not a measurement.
{"fragment": "HCO", "formula": "CHO", "face": "β-Mo₂N(001)", "about": "Part of a network of reactions for the thermal atomic layer deposition of Mo2N on itself. The slab was cut from the crystal at rev-vdW-DF2's lattice (a = 4.244, c = 7.987 Å), and is 10.3 Å thick, with its lowest 67% of atoms held and Mo and N outermost. In rev-vdW-DF2 it had the lowest surface energy of 12 endings with the film's own formula, of 8 low-index faces that aren't polar, each in its smallest cell. In rev-vdW-DF2's tests of this slab with Cl, CO and an adatom, a finer k-mesh than the energies' moved an energy of adsorption by up to 0.03 eV (1.3%), a wider cell (where the site was the same) by 0.01 eV (0.4%), and more held layers by 0.01 eV (0.6%), where the percentages are of those energies' mean size. In rev-vdW-DF2 3.5% of the bulk crystal's phonon modes are imaginary, down to 125i cm⁻¹, so it may distort, though this slab didn't. By that functional's static energies this ending would take up more N wherever the film is stable, so a lone fragment here binds to a face that would probably be partly covered. Vibrations are taken on a rigid slab, so by the reduced mass the stretch of a bond to one of its N, other than H's, can be a quarter or more too low. The film is taken to be this form of the crystal, though it may grow in another, or be amorphous.", "method": "Plane-wave PAW DFT. rev-vdW-DF2 made the structures and vibrations, from starts that learned potentials proposed, and r²SCAN+rVV10, optB88-vdW and RPBE are single points on those structures. optB88-vdW is close kin to rev-vdW-DF2, so their agreement shows little, and RPBE has no dispersion, so it binds large fragments too weakly. A star marks what is adsorbed. Each fragment is alone in its cell on a clean face, where a film that grows is crowded and rough. Energies are electronic, with no zero-point energy unless they say so. The slab is Mo72N36, with its lowest 72 atoms held, in a cell of 1.08 nm² by 25 Å, with a dipole correction. Its k-mesh is 2×2 shifted for structures and 3×3 shifted for energies, which are extrapolated from a Gaussian smearing of 0.2 eV. Each energy had a search for lower electronic states. rev-vdW-DF2's also tested for a magnet, and the other methods have spin only where it found one. Free molecules and solids were relaxed in rev-vdW-DF2 too, in cells and meshes of their own, and each method has one cutoff for them and the slab. Atoms count as bonded within 1.22 times the sum of their covalent radii plus 0.1 Å, and hollows of different stacking aren't told apart. Wavenumbers are with the slab held still, so by the reduced mass the stretch of a bond to one of its atoms is too low, by up to about half where that atom is much the lighter.", "search": "The learned potential PET-MAD relaxed 40 starts, which were made by docking it at random sites. It then tried 16 changes to the lowest. Another learned potential relaxed 96 more starts. DFT relaxed 2 of the proposed structures.", "known_errors": ["Against 9 binding energies of H, O and small molecules on Ru, Rh and Ir, derived from measurements, the mean absolute error was 0.33 eV (29% of the mean size) in rev-vdW-DF2, 0.49 (43%) in r²SCAN+rVV10, 0.33 (29%) in optB88-vdW and 0.29 (25%) in RPBE. In rev-vdW-DF2, all of them were too strong. RPBE's error is mostly that of NH₃ and two alkanes, which it binds too weakly or not at all. In rev-vdW-DF2, 7 differences between them of over 0.2 eV (0.61 on average) were 25% off, and 100% had the right sign. So rev-vdW-DF2 missed our pass mark (0.2 eV and 25%, with differences under 50% off and 85% right in sign). Trends between faces are barely tested. No measured case had a halogen, a precursor or a large ligand, or was on Mo or a compound.", "A random 75 early fragments were searched again, about three times as hard and from another seed. In rev-vdW-DF2 that found a state over 0.1 eV lower (3% of a mean formation energy) in 6 of them, by at most 0.8 eV. The larger ones among them had had about 50 to 65 starts on PET-MAD, where later ones have 112."], "first_starts_that_became_something_else_on_PET-MAD": {"CO* + H*": 2}, "formation_energy_eV": {"reaction": "CH4(g) + H2O(g) → HCO* + 2.5 H2(g)", "rev-vdW-DF2": 0.4, "r²SCAN+rVV10": 0.52, "optB88-vdW": 0.36, "RPBE": 1.28, "range": "0.92 eV, 144% of their mean size (0.16 eV without RPBE)", "signs": "agree"}, "in_rev-vdW-DF2": {"bonded": "C to 2 Mo; O to 2 Mo", "bonds_to_the_slab_Å": {"C1–Mo(s)": [2.12, 2.2], "O3–Mo(s)": [2.12, 2.2]}, "own_bonds_Å": {"C1–H2": 1.11, "C1–O3": 1.4}, "bader_charge_e": -1.1, "bader_charges_e": {"C1": -0.08, "H2": 0.04, "O3": -1.06}, "work_function_eV": {"clean": 4.15, "with_it": 4.25}, "d_band_centre_of_the_bonded_atoms_when_clean_eV": -0.3, "largest_move_of_a_slab_atom_Å": 0.13, "wavenumbers_cm-1": "238 310 387 400 444 489 954 1130 2830", "poses_and_their_eV_above_it_on_the_structures_mesh": [["C to 2 Mo; O to 2 Mo", 0.0], ["C to 1 Mo; O to 1 Mo", 0.44]], "structure_Å": "C1 0.00 0.00 1.12; H2 -0.51 0.19 2.10; O3 1.40 0.01 1.25; Mo(s) -0.86 -1.36 -0.27; Mo(s) -0.84 1.51 -0.23; Mo(s) 2.02 1.46 -0.28; Mo(s) 2.03 -1.37 -0.23"}, "run_times": ["a search for a fragment's poses with the learned potential PET-MAD (111 atoms): 432 s on 16 vCPUs (Intel Xeon).", "relaxations with a learned potential, and not DFT (111 atoms): 14 s on one shared H100.", "rev-vdW-DF2 relaxation of a slab, 3 runs (108 to 111 atoms): 56 to 130 s each on 16 vCPUs (AMD EPYC).", "rev-vdW-DF2 single point on a slab, with a search for lower electronic states, 3 runs (108 to 111 atoms): 35 to 473 s each on 16 vCPUs (AMD EPYC, Intel Xeon).", "r²SCAN+rVV10 single point on a slab, with a search for lower electronic states, 2 runs (108 to 111 atoms): 278 to 332 s each on 16 vCPUs (AMD EPYC, Intel Xeon).", "optB88-vdW single point on a slab, with a search for lower electronic states, 2 runs (108 to 111 atoms): 109 to 247 s each on 16 vCPUs (AMD EPYC, Intel Xeon).", "RPBE single point on a slab, with a search for lower electronic states, 2 runs (108 to 111 atoms): 104 to 180 s each on 16 vCPUs (AMD EPYC, Intel Xeon).", "rev-vdW-DF2 force constants of an adsorbate by finite differences in the DFT code (111 atoms): 706 s on 16 vCPUs (Intel Xeon)."]}